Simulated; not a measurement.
{"material": "amorphous HfO₂", "defect": "Zn in place of Hf", "method": "These results are calculated by density functional theory, in the hybrid HSE06 unless a key names another functional. The film is modelled by 6 periodic cells, with no surface, which were chosen from 12 for a low energy and a wide gap. First the learned potential PET-MAD-S 1.6 quenched them from the melt at about 70 K/ps, with springs to keep hot anions from pairing. r²SCAN then aged each by keeping whichever of over 100 local disturbances lowered it, and r²SCAN+rVV10 relaxed it to zero stress. Plain r²SCAN then relaxed its atoms once more. Each site is a random Hf atom of a cell. The film only relaxes about the defect, and isn't melted or annealed with it, so an impurity that was there during growth may be bonded otherwise. Our plane-wave PAW DFT code relaxed each charge at fixed volume and spin, first in r²SCAN (500 eV) from distorted starts and from the neighbouring charges' structures, and then in HSE06 (450 eV) from the best of those, at Γ. Spin–orbit coupling and zero-point motion are left out. Charged cells have Kumagai and Oba's correction, and vertical levels that of Gake et al., both in our own code, with the film's dielectric constants from perturbation theory in r²SCAN, at Γ in one to three of its cells.", "known_error": "In our tests, mostly on vacancies, H and main-group guests in oxides and nitrides, a site's thermodynamic level in HSE06 moved by 0.05 eV in VASP at the same structures (root mean square), by 0.2 in a cell four times as large, and by 0.2 with 60% more starts, which moved a mean of six sites by 0.1. Most hardly moved, and a few by 1 eV or more. Those starts moved HSE06's vertical levels by 0.4 eV, and formation energies in both HSE06 and r²SCAN by 0.2, apart from two sites in Si₃N₄. Where we compared them, HSE06's gaps of such cells lay from about 1.5 eV under measured ones (SiO₂ and AlN) to about 1 over (Nb₂O₅), so whether a level near an edge is in a real film's gap isn't settled.", "check_against_measurements": "In HSE06, eleven vertical levels in amorphous oxides were 0.9 eV from measured absorption, photoemission and detrapping energies (root mean square), which misses our bar of 0.6, though an absorption also has the attraction that these leave out. The error in a change was 1.2 eV, against 2.1 for predicting none. HSE06's thermodynamic levels in two silicate glasses failed against redox potentials in melts: under 80% of pairs were in order, and changes were worse than predicting none. A melt compensates each charge and these cells don't, and the errors follow the defect's charge, by about 1 eV for each unit.", "definitions": "A level is the Fermi level at which two relaxed charges are equal in energy, whatever barrier lies between them. A vertical level keeps the atoms of its first charge, and has no attraction between electron and hole. Each method's edges are its own highest filled and lowest empty levels of the same cell with nothing added. They can be tail states, and they and the film's own traps can lie on the miscoordinated atoms that a fast quench leaves. U is the level at which a charge gains an electron less that at which it loses one. It is given only at sites where every carrier is on or beside the defect, and the spin on the Zn changes in both steps with no bond between anions made or broken, so its mean needn't be the difference of the mean levels. A carrier counts as spread if under about half of it lies in a sphere of 15 atoms' volume. So small a cell can't hold a shallow, hydrogen-like state. A state with no unpaired electron is spin-restricted. Each method has its own state of each charge, which is the lowest that it found, except that one with a spread carrier has to be 0.7 eV lower to count, and one with a carrier trapped elsewhere 0.5 eV. Charges that weren't tried can be lower, as the film itself can trap further carriers. A bond is any contact within 0.45 Å of the covalent radii's sum that no third atom bridges at over 80°. Formation energies have the Fermi level at the method's own valence edge, and exchange atoms with hcp Zn and hcp Hf. They leave out what the glass itself gained, where undoing the defect shows a gain. If the Zn held all the change, its formal valence would be the charge plus 4. An atom's spin or share is that in its Voronoi cell.", "charges_tried": ["0", "−1", "−2"], "site": "3 of 6", "place_angstrom": [0.88, 11.02, 4.26], "bonds_of_the_Hf_that_was_there_in_r2scan": "O at 2.01, O at 2.03, O at 2.09, O at 2.19, O at 2.24, O at 2.26, O at 2.68 Å", "the_host_cells_atoms_by_number_of_bonds_in_r2scan": {"Hf": {"5": 1, "6": 13, "7": 21, "8": 1}, "O": {"2": 1, "3": 49, "4": 21, "5": 1}}, "structure_before_relaxing_made_from_the_r2scan_host": {"lattice_angstrom": [[10.938, -0.028, -0.03], [-0.025, 11.198, -0.152], [-0.032, -0.155, 10.97]], "positions_angstrom": {"Hf1": [6.68, 6.66, 3.52], "Hf2": [5.98, 1.16, 1.39], "Hf3": [10.53, 9.28, 6.73], "Hf4": [8.79, 0.35, 9.76], "Hf5": [5.12, 8.15, 1.07], "Hf6": [5.06, 5.29, 9.14], "Hf7": [2.03, 9.23, 1.51], "Hf8": [10.78, 1.2, 7.3], "Hf9": [2.1, 4.07, 8.31], "Hf10": [7.64, 8.37, 9.2], "Hf11": [6.44, 10.15, 6.79], "Hf12": [2.28, 2.23, 1.56], "Hf13": [10.41, 8.07, 0.11], "Hf14": [1.04, 5.84, 5.53], "Hf15": [5.57, 2.1, 8.78], "Hf16": [10.15, 6.3, 8.27], "Hf17": [4.31, 5.18, 5.21], "Hf18": [4.87, 4.41, 1.29], "Hf19": [6.79, 6.37, 6.71], "Hf20": [10.22, 4.42, 2.96], "Hf21": [9.7, 7.99, 3.35], "Hf22": [2.2, 5.89, 10.92], "Hf23": [1.15, -0.02, 10.28], "Hf24": [4.48, 10.11, 9.85], "Hf25": [7.17, 3.62, 3.73], "Hf26": [3.73, 8.35, 4.34], "Hf27": [1.99, 2.65, 5.27], "Hf28": [8.8, 1.16, 4.87], "Hf29": [8.14, 5.59, 0.51], "Hf30": [3.17, 10.43, 6.83], "Hf31": [6.45, 10.24, 3.34], "Hf32": [9.12, 10.87, 1.59], "Hf33": [5.0, 1.33, 5.14], "Hf34": [8.44, 3.49, 8.12], "Hf35": [10.64, 3.07, 10.77], "O36": [4.13, 3.11, 4.81], "O37": [10.12, 0.3, 3.44], "O38": [2.72, 10.81, 8.86], "O39": [5.93, 8.7, 10.24], "O40": [3.45, 8.84, 10.97], "O41": [2.77, 8.72, 6.07], "O42": [6.44, 3.84, 8.11], "O43": [6.55, 6.6, 8.76], "O44": [6.88, 2.2, 5.1], "O45": [9.47, 10.98, 6.2], "O46": [2.85, 4.48, 1.15], "O47": [9.28, 4.02, 1.08], "O48": [10.67, 6.25, 3.95], "O49": [9.57, 6.83, 1.56], "O50": [7.49, 10.39, 8.51], "O51": [5.23, 0.78, 10.31], "O52": [7.72, 0.53, 11.42], "O53": [2.3, 9.81, 3.5], "O54": [0.19, 7.32, 6.65], "O55": [2.79, 6.46, 4.64], "O56": [10.61, 10.83, 8.56], "O57": [3.47, 7.97, 2.3], "O58": [5.57, 10.28, 1.34], "O59": [8.95, 9.64, -0.3], "O60": [5.37, 0.91, 7.2], "O61": [8.14, 7.46, 4.57], "O62": [7.1, 8.33, 7.02], "O63": [10.7, 9.17, 4.68], "O64": [1.09, 4.36, 10.06], "O65": [9.1, 3.02, 3.86], "O66": [0.47, 6.8, 9.77], "O67": [8.19, 9.33, 2.62], "O68": [4.89, 10.07, 5.2], "O69": [5.29, 7.09, 5.11], "O70": [1.27, 7.32, 1.15], "O71": [0.41, 4.92, 7.39], "O72": [1.51, 1.97, 10.61], "O73": [8.54, 5.43, 7.22], "O74": [4.37, 6.29, 0.14], "O75": [7.69, 0.67, 2.88], "O76": [10.01, 2.09, 9.04], "O77": [4.01, 3.38, 8.98], "O78": [9.32, 4.5, 9.63], "O79": [0.77, 4.07, 4.46], "O80": [5.13, 5.16, 3.13], "O81": [9.46, 8.28, 8.15], "O82": [4.26, 2.41, 1.27], "O83": [7.54, 1.86, 9.11], "O84": [6.68, 6.8, 1.4], "O85": [0.9, 9.48, -0.3], "O86": [7.26, 10.9, 5.1], "O87": [6.61, 5.03, 5.09], "O88": [9.15, 2.34, 6.62], "O89": [2.61, 4.49, 6.27], "O90": [5.66, 8.41, 3.12], "O91": [1.95, 1.58, 3.46], "O92": [3.05, 0.81, 5.67], "O93": [2.23, 11.33, 0.97], "O94": [5.2, 0.71, 3.31], "O95": [0.23, 1.56, 5.35], "O96": [3.02, 5.78, 8.99], "O97": [1.09, 10.68, 6.47], "O98": [4.92, 5.58, 7.08], "O99": [10.31, 0.84, 0.31], "O100": [0.56, 3.38, 1.78], "O101": [10.72, 9.29, 1.93], "O102": [6.3, 4.62, -0.23], "O103": [8.11, 5.24, 2.87], "O104": [4.79, 9.66, 7.92], "O105": [6.48, 3.09, 1.97], "O106": [8.74, 6.89, 10.13], "O107": [1.59, 2.31, 7.4], "Zn108": [0.88, 11.02, 4.26]}}, "gap_in_hse06_ev": 5.76, "gap_in_r2scan_ev": 4.62, "levels": [{"charges": "0/−1", "above_valence_edge_in_hse06_ev": 2.02, "below_conduction_edge_in_hse06_ev": 3.74, "above_valence_edge_in_r2scan_ev": 1.04, "notes_on_hse06": ["Here the spin changes on the atoms beside the Zn, and hardly on the Zn itself."]}, {"charges": "−1/−2", "above_valence_edge_in_hse06_ev": 0.95, "below_conduction_edge_in_hse06_ev": 4.8, "above_valence_edge_in_r2scan_ev": 0.24, "notes_on_hse06": ["Here the spin changes on the atoms beside the Zn, and hardly on the Zn itself."]}, {"charges": "0/−2", "above_valence_edge_in_hse06_ev": 1.49, "below_conduction_edge_in_hse06_ev": 4.27, "above_valence_edge_in_r2scan_ev": 0.64}], "vertical_levels": [{"from_charge": "−1", "to_charge": "−2", "above_valence_edge_in_hse06_ev": 2.57, "below_conduction_edge_in_hse06_ev": 3.19}], "states_in_hse06": [{"charge": "0", "unpaired_electrons": 0, "carriers": "on or beside the defect", "lowest_of_the_charges_tried_at_fermi_levels": "below 1.49 eV", "formation_energy_in_r2scan_ev": 9.08, "bonds_of_the_added_Zn": "O at 1.91, O at 1.99, O at 2.01, O at 2.02 Å", "new_bonds_between_anions": ["O53–O57 at 1.46 Å"], "other_minima": [{"uncorrected_energy_over_this_in_hse06_ev": -0.44, "unpaired_electrons": 0, "carriers": "some trapped elsewhere in the film"}, {"uncorrected_energy_over_this_in_hse06_ev": 0.84, "unpaired_electrons": 2, "carriers": "some trapped elsewhere in the film"}], "unpaired_electrons_tried_in_either_method": [0, 2], "starts": {"HSE06": 4, "r²SCAN": 26}, "largest_force_ev_per_angstrom": 0.015, "relaxed_positions_of_atoms_that_moved_over_0.15_angstrom": {"Hf5": [5.24, 8.14, 0.9], "Hf7": [1.82, 9.35, 1.49], "Hf21": [9.57, 7.9, 3.41], "Hf26": [3.76, 8.33, 4.69], "Hf30": [3.05, 10.57, 7.0], "Hf31": [6.31, 10.16, 3.36], "O37": [10.01, 0.31, 3.34], "O38": [2.72, 10.88, 9.05], "O40": [3.47, 8.89, 11.21], "O41": [2.84, 8.77, 6.3], "O49": [9.71, 6.64, 1.51], "O53": [1.79, 9.66, 3.6], "O56": [10.5, 10.9, 8.68], "O57": [3.16, 9.56, 3.11], "O60": [5.52, 0.99, 7.16], "O61": [7.98, 7.35, 4.64], "O63": [10.43, 8.96, 4.74], "O67": [8.02, 9.2, 2.63], "O70": [1.56, 7.36, 1.28], "O75": [7.56, 0.57, 2.87], "O80": [5.0, 5.27, 3.08], "O90": [5.32, 8.3, 2.97], "O91": [2.12, 1.8, 3.42], "O92": [3.17, 0.87, 5.81], "O93": [2.01, 11.4, 1.07], "O97": [1.07, 10.63, 6.81], "O101": [10.55, 9.18, 1.9], "O104": [4.78, 9.86, 7.99], "Zn108": [0.9, 11.47, 3.69]}}, {"charge": "−1", "unpaired_electrons": 1, "carriers": "on or beside the defect", "formation_energy_in_r2scan_ev": 10.12, "correction_included_in_hse06_ev": 0.32, "bonds_of_the_added_Zn": "O at 1.89, O at 1.92, O at 2.00, O at 2.01 Å", "atoms_with_most_spin": [{"atom": "O53", "spin": 0.88, "from_the_added_atom_angstrom": 1.9, "bonds": "Zn at 1.92, Hf at 2.21, Hf at 2.56 Å"}], "other_minima": [{"uncorrected_energy_over_this_in_hse06_ev": -0.28, "unpaired_electrons": 1, "carriers": "some trapped elsewhere in the film"}, {"uncorrected_energy_over_this_in_hse06_ev": 0.07, "unpaired_electrons": 1}, {"uncorrected_energy_over_this_in_hse06_ev": 0.22, "unpaired_electrons": 1}], "unpaired_electrons_tried_in_either_method": [1], "starts": {"HSE06": 4, "r²SCAN": 13}, "largest_force_ev_per_angstrom": 0.035, "relaxed_positions_of_atoms_that_moved_over_0.15_angstrom": {"O37": [10.04, 0.38, 3.34], "O53": [2.01, 9.93, 3.61], "O56": [10.54, 10.91, 8.7], "O57": [3.43, 8.25, 2.42], "O63": [10.66, 8.99, 4.67], "O91": [2.14, 1.84, 3.43], "O92": [3.16, 0.88, 5.82], "O93": [2.09, 11.37, 1.07], "O97": [1.09, 10.62, 6.83], "Zn108": [0.9, 11.5, 3.71]}}, {"charge": "−2", "unpaired_electrons": 0, "lowest_of_the_charges_tried_at_fermi_levels": "above 1.49 eV", "formation_energy_in_r2scan_ev": 10.36, "correction_included_in_hse06_ev": 0.83, "bonds_of_the_added_Zn": "O at 1.92, O at 1.97, O at 2.06, O at 2.13 Å", "unpaired_electrons_tried_in_either_method": [0], "starts": {"HSE06": 2, "r²SCAN": 9}, "largest_force_ev_per_angstrom": 0.015, "relaxed_positions_of_atoms_that_moved_over_0.15_angstrom": {"O36": [4.33, 3.16, 4.91], "O60": [5.54, 0.94, 7.19], "O63": [10.57, 9.06, 4.74], "O91": [2.31, 1.99, 3.42], "O92": [3.18, 0.9, 5.86], "O95": [0.34, 1.35, 5.32], "O97": [1.1, 10.59, 6.77], "Zn108": [0.71, 10.81, 4.14]}}]}